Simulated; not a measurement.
{"formula": "K3SbS4", "space_group": "Cmc2_1", "property": "the optical frequencies, with the atoms that move in each", "method": {"name": "lattice dynamics at Γ, starting from the crystal as relaxed in PBEsol", "program": "our DFT code", "run_in": "PBEsol", "as_run": ["Our DFT code calculated the vibrations at Γ by perturbation theory in PBEsol, for the relaxed crystal."], "in_general": "The harmonic frequencies at the zone centre of the primitive cell are calculated in the ground state's own method and magnetic order, for a metal or an insulator. They leave out the longitudinal shift, anharmonicity and the rest of the zone, so they can't show that a crystal is stable. Against 15 or more crystals' measurements, r²SCAN's and HSE06's highest frequency was typically 2 or 3% off, more if soft. Our DFT code gives the force constants, or VASP the forces on displaced atoms, from which our own scripts take them. The scripts impose the crystal's symmetry and the acoustic sum rule, and find the modes."}, "notes": ["Our DFT code calculated the vibrations at Γ by perturbation theory in PBEsol, for the relaxed crystal."], "caution": "Some of these results are doubtful; see the notes after them.", "values": {"lowest_optical_vibration_at_Γ_in_cm⁻¹": 19, "highest_vibration_at_Γ_without_the_longitudinal_shift_in_cm⁻¹": 369}, "structure": {"cell": {"a": 10.586, "b": 11.266, "c": 7.648}, "sites": [["K", "4a", 0, 0.2011, 0], ["K", "8b", 0.2227, 0.4678, 0.0091], ["Sb", "4a", 0, 0.2566, 0.5013], ["S", "4a", 0, 0.0713, 0.3572], ["S", "4a", 0, 0.4112, 0.2932], ["S", "8b", 0.1813, 0.2721, 0.6777]], "relaxed_in": "PBEsol", "starting_structure": "a measured one from the Crystallography Open Database"}, "notes_on_the_results": {"notes": ["Optical vibrations at Γ in cm⁻¹, each with the element that has the largest share of its kinetic energy: 19 (72% K), 46 (46% K), 52 (45% Sb), 53 (82% K), 55 (41% Sb), 57 (53% K), 60 (82% K), 79 (74% K), 81 (82% K), 84 (53% K), 85 (51% K), 92 (52% K), 102 (83% K), 112 (86% K), 112 (79% K), 121 (53% S), 122 (82% S), 122 (46% S), 130 (69% K), 131 (49% K), 137 (75% K), 137 (50% K), 137 (54% S), 139 (85% K), 142 (51% S), 143 (78% K), 147 (57% K), 168 (95% S), 169 (95% S), 170 (99% S), 171 (94% S), 184 (73% S), 185 (75% S), 185 (74% S), 188 (85% S), 190 (78% S), 191 (80% S), 343 (99% S), 345 (99% S), 354 (77% S), 357 (76% S), 360 (76% S), 363 (73% S), 366 (73% S), 369 (72% S). In a polar crystal these are the transverse frequencies.", "The lowest frequency is too near zero to tell whether the crystal would distort, since for such a vibration a real one under 20 cm⁻¹ can't be told from an imaginary one.", "Each element's frequency in cm⁻¹, if one of its atoms moved in every primitive cell, all in step, with the other atoms held, as a root mean square over sites and directions: K 111, Sb 201 and S 223. The root mean square of all the frequencies at Γ, with the three acoustic ones as zero, is 185 cm⁻¹."], "on_the_method": {"caveats": ["The lowest frequency is too near zero to tell whether the crystal would distort, since for such a vibration a real one under 20 cm⁻¹ can't be told from an imaginary one."]}}, "run_times": {"this_calculation": ["Our DFT code, PBEsol DFPT Γ-point phonons with their ground state (16 atoms, 32 k-points): 64 s on 16 vCPUs (Intel Xeon)."]}}